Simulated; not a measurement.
{"material": "amorphous Sc₀.₈Ga₀.₂O₁.₅ on InAlAs₂", "family": "amorphous insulators on silicon, germanium and other cubic channels", "design": {"channel": "InAlAs2", "host": "Sc", "guest": "Ga", "share": 0.2, "nitrogen": 0}, "what": "one periodic stack of amorphous Sc₀.₈Ga₀.₂O₁.₅ and InAlAs₂(001), with two interfaces", "formula": "Al24Ga12In24Sc48As40O102", "method": "A stack is periodic, with two abrupt interfaces on InAlAs₂(001), and has no native oxide, interlayer, hydrogen or fixed charge. Both of the channel's faces end in Al and In. The insulator has just enough extra anions to take the electrons of the faces' cut bonds. The channel is an unstrained, ordered cell of eight atoms, and not a random alloy. The insulator was melted and quenched between the faces by the learned potential PET-MAD, with every mass set to 25 u, under restraints that keep the channel whole, its back bonds free of anions, the anions apart and the film unpolarised. Then r²SCAN relaxed it for up to about eight steps at one k-point, with the channel's inner planes held, and lined up the two sides by the potentials at their atoms. The insulator's edges are medians over 6 cells of the glass alone, which PET-MAD quenched and r²SCAN relaxed. They are from PBE0 with 1/ε∞ of exact exchange, in one snapshot of PET-MAD's zero-point and 300 K vibrations. The channel's edges are HSE06's at r²SCAN's lattice, with the valence edge raised as spin–orbit coupling raises r²SCAN's. The code is our DFT code, but for the channel's lattice and spin–orbit shift and the glass's ε∞, which are VASP's.", "check_against_measurements": {"summary": "This method failed its check, against internal photoemission from one group on 12 channels and photoemission from seven groups on silicon. Between channels, a change in the insulator's conduction edge over the channel's valence edge was 0.68 eV off (root mean square), where 0.5 was allowed and predicting no change gives 0.70. A change of insulator was 0.69 eV off for electrons, against 0.64, and 0.87 for holes, against 0.92. Without silica, both were about twice as far off as predicting no change. Against internal photoemission, the conduction edges of insulators other than silica lay 0.5 eV too low on silicon, on average, and 0.5 eV too high on germanium. Barriers for holes were 0.7 eV too high on average, and Al₂O₃'s and HfO₂'s on silicon 0.9 to 2.3 eV too high. Nine of the alloy channels weren't compared, SiGe among them. The channel's gap, which the barrier for electrons subtracts, is unchecked, as are the density, the permittivity and the bonds.", "properties": {}}, "caveats": ["The potential feels no long-range field, and it sets where the ions near the interface end up, and so the interface's dipole. Melting eight pairs again in r²SCAN moved their mean barriers by up to 0.7 eV, and the standard errors leave that out.", "A stack has a gap if r²SCAN gives it over 0.3 eV at its one k-point. The others are averaged in, and the mean is unsound if they are the majority.", "By our own rule, a cell is partly crystallised if its cations' strongest Bragg peak is over half a perfect crystal's. Glassy ones have 0.15 to 0.4 of it, and some lie between.", "The hybrid's gaps of these glasses can miss those of real films by about 2 eV either way. Silica's is 9.9 eV against a measured 8.9 (Afanas'ev and Stesmans, 2000)."], "this_stack": {"electron_barrier_ev": 1.791, "hole_barrier_ev": 2.623, "r2scan_gap_at_one_k_point_ev": 1.893}, "mean_of_all_stacks": {"electron_barrier_ev": 1.588, "hole_barrier_ev": 2.828, "percent_with_a_gap": 100.0}, "partly_crystallised": false, "strongest_bragg_peak_of_the_cations": 0.279, "mean_atom_of_the_channel_faces": {"bonds_to_insulator_anions": 2.125, "bonds_to_insulator_cations": 0.312, "bonds_along_the_face": 0.0, "share_with_under_four_bonds": 0.0}, "largest_force_left_ev_angstrom": 0.087, "quench_ps": 13.8, "structure_from_learned_potential": {"lattice_angstrom": [[11.771, 0.0, 0.0], [0.0, 11.771, 0.0], [0.0, 0.0, 32.408]], "sites_fractional": [["Al", 0.0041, 0.9855, 0.4548], ["In", 0.2698, 0.2634, 0.4687], ["Al", 0.0179, 0.5079, 0.4558], ["In", 0.2151, 0.7078, 0.4585], ["Al", 0.5146, 0.9988, 0.4534], ["In", 0.8083, 0.2908, 0.4483], ["Al", 0.4913, 0.4743, 0.4612], ["In", 0.7941, 0.7792, 0.4602], ["As", 0.1337, 0.3749, 0.4117], ["As", 0.3916, 0.1325, 0.4133], ["As", 0.1142, 0.8581, 0.4085], ["As", 0.3895, 0.6193, 0.4158], ["As", 0.6235, 0.374, 0.4125], ["As", 0.9055, 0.1269, 0.4072], ["As", 0.6261, 0.8653, 0.4108], ["As", 0.894, 0.6301, 0.4112], ["Al", 0.0133, 0.2583, 0.3636], ["In", 0.2529, 0.0015, 0.3667], ["Al", 0.9996, 0.7477, 0.3616], ["In", 0.2564, 0.5022, 0.3645], ["Al", 0.5038, 0.2502, 0.3648], ["In", 0.7543, 0.0042, 0.3648], ["Al", 0.5006, 0.7471, 0.3657], ["In", 0.7517, 0.5063, 0.3649], ["As", 0.1142, 0.125, 0.3178], ["As", 0.3858, 0.375, 0.3178], ["As", 0.1142, 0.625, 0.3178], ["As", 0.3858, 0.875, 0.3178], ["As", 0.6142, 0.125, 0.3178], ["As", 0.8858, 0.375, 0.3178], ["As", 0.6142, 0.625, 0.3178], ["As", 0.8858, 0.875, 0.3178], ["Al", 0.0, 0.0, 0.2724], ["In", 0.25, 0.25, 0.2724], ["Al", 0.0, 0.5, 0.2724], ["In", 0.25, 0.75, 0.2724], ["Al", 0.5, 0.0, 0.2724], ["In", 0.75, 0.25, 0.2724], ["Al", 0.5, 0.5, 0.2724], ["In", 0.75, 0.75, 0.2724], ["As", 0.1142, 0.375, 0.227], ["As", 0.3858, 0.125, 0.227], ["As", 0.1142, 0.875, 0.227], ["As", 0.3858, 0.625, 0.227], ["As", 0.6142, 0.375, 0.227], ["As", 0.8858, 0.125, 0.227], ["As", 0.6142, 0.875, 0.227], ["As", 0.8858, 0.625, 0.227], ["Al", 0.0, 0.25, 0.1816], ["In", 0.25, 0.0, 0.1816], ["Al", 0.0, 0.75, 0.1816], ["In", 0.25, 0.5, 0.1816], ["Al", 0.5, 0.25, 0.1816], ["In", 0.75, 0.0, 0.1816], ["Al", 0.5, 0.75, 0.1816], ["In", 0.75, 0.5, 0.1816], ["As", 0.1142, 0.125, 0.1362], ["As", 0.3858, 0.375, 0.1362], ["As", 0.1142, 0.625, 0.1362], ["As", 0.3858, 0.875, 0.1362], ["As", 0.6142, 0.125, 0.1362], ["As", 0.8858, 0.375, 0.1362], ["As", 0.6142, 0.625, 0.1362], ["As", 0.8858, 0.875, 0.1362], ["Al", 0.997, 0.002, 0.0919], ["In", 0.2414, 0.2578, 0.0897], ["Al", 0.9958, 0.5068, 0.0862], ["In", 0.2504, 0.7458, 0.0901], ["Al", 0.5064, 0.9994, 0.0895], ["In", 0.7475, 0.2508, 0.0906], ["Al", 0.5032, 0.5, 0.0906], ["In", 0.7434, 0.751, 0.0871], ["As", 0.1153, 0.3823, 0.038], ["As", 0.3907, 0.1335, 0.0479], ["As", 0.1049, 0.8716, 0.048], ["As", 0.3904, 0.6219, 0.0444], ["As", 0.6111, 0.3734, 0.0447], ["As", 0.8811, 0.1221, 0.0469], ["As", 0.6109, 0.8789, 0.0368], ["As", 0.8702, 0.6272, 0.0377], ["Al", 0.9707, 0.2644, 0.9998], ["In", 0.2646, 0.9872, 0.0134], ["Al", 0.9812, 0.7715, 0.9946], ["In", 0.2889, 0.4757, 0.9949], ["Al", 0.4863, 0.259, 0.9978], ["In", 0.7721, 0.9866, 0.9923], ["Al", 0.4623, 0.7679, 0.9952], ["In", 0.7461, 0.4762, 0.9916], ["Ga", 0.461, 0.1546, 0.5424], ["O", 0.1903, 0.6656, 0.7461], ["Sc", 0.428, 0.502, 0.8142], ["Sc", 0.0472, 0.0168, 0.946], ["O", 0.0669, 0.0025, 0.8033], ["Ga", 0.9264, 0.6761, 0.8558], ["Sc", 0.6562, 0.0377, 0.6055], ["O", 0.1004, 0.9518, 0.723], ["Sc", 0.0644, 0.6545, 0.5575], ["Sc", 0.8316, 0.6694, 0.6555], ["O", 0.7824, 0.0887, 0.9378], ["Sc", 0.0988, 0.5616, 0.7066], ["Sc", 0.8517, 0.3621, 0.6882], ["O", 0.8677, 0.4, 0.5581], ["Ga", 0.5588, 0.8284, 0.9069], ["O", 0.4709, 0.8819, 0.8269], ["O", 0.5504, 0.5857, 0.6666], ["O", 0.7239, 0.0631, 0.8571], ["O", 0.3582, 0.5226, 0.5734], ["O", 0.0264, 0.1948, 0.5761], ["Sc", 0.2641, 0.7295, 0.6483], ["O", 0.1047, 0.2648, 0.8038], ["O", 0.25, 0.5036, 0.8127], ["O", 0.4254, 0.0875, 0.788], ["Sc", 0.3527, 0.6995, 0.5599], ["O", 0.7536, 0.0778, 0.6563], ["Ga", 0.3443, 0.7274, 0.7493], ["O", 0.5, 0.0198, 0.5708], ["Sc", 0.0196, 0.1507, 0.8384], ["Ga", 0.153, 0.899, 0.7729], ["O", 0.5787, 0.254, 0.5345], ["O", 0.7735, 0.1362, 0.5763], ["O", 0.5245, 0.7335, 0.5491], ["O", 0.701, 0.6902, 0.6034], ["Sc", 0.636, 0.1591, 0.6897], ["O", 0.6866, 0.9027, 0.9226], ["O", 0.9262, 0.246, 0.7247], ["O", 0.4905, 0.5135, 0.7473], ["O", 0.2605, 0.7789, 0.5157], ["O", 0.72, 0.9267, 0.5589], ["Sc", 0.1946, 0.0362, 0.6755], ["Ga", 0.3183, 0.8058, 0.8334], ["Sc", 0.5681, 0.7396, 0.6371], ["Sc", 0.6238, 0.4469, 0.6474], ["O", 0.9252, 0.8988, 0.9722], ["O", 0.6945, 0.7482, 0.6875], ["Sc", 0.3888, 0.5074, 0.6938], ["O", 0.8794, 0.9579, 0.7174], ["Sc", 0.971, 0.08, 0.7442], ["Sc", 0.8466, 0.2434, 0.9237], ["O", 0.4641, 0.4994, 0.8835], ["Sc", 0.7897, 0.5709, 0.796], ["Sc", 0.7611, 0.2261, 0.8319], ["Sc", 0.2952, 0.9109, 0.9224], ["O", 0.0621, 0.4675, 0.7613], ["Sc", 0.4129, 0.0267, 0.8475], ["O", 0.0873, 0.4847, 0.578], ["O", 0.2627, 0.9543, 0.8594], ["O", 0.3978, 0.7954, 0.6157], ["O", 0.3203, 0.743, 0.8885], ["Sc", 0.6094, 0.6513, 0.7295], ["O", 0.1408, 0.1805, 0.6985], ["O", 0.8073, 0.3862, 0.795], ["O", 0.0035, 0.8269, 0.5653], ["O", 0.6116, 0.0177, 0.7216], ["O", 0.249, 0.4038, 0.7164], ["O", 0.7327, 0.5302, 0.7375], ["Sc", 0.9101, 0.1425, 0.6175], ["Ga", 0.1501, 0.326, 0.679], ["Sc", 0.959, 0.3314, 0.7771], ["O", 0.3964, 0.679, 0.8052], ["Sc", 0.4719, 0.4065, 0.5465], ["Sc", 0.7319, 0.299, 0.5584], ["O", 0.863, 0.3463, 0.9755], ["O", 0.0243, 0.426, 0.6722], ["O", 0.7696, 0.7142, 0.5206], ["O", 0.6255, 0.0272, 0.4902], ["O", 0.2938, 0.1005, 0.628], ["Ga", 0.2264, 0.4838, 0.6048], ["O", 0.6793, 0.7024, 0.7862], ["O", 0.8009, 0.5882, 0.8624], ["O", 0.3972, 0.3829, 0.4873], ["O", 0.5285, 0.1384, 0.6417], ["Sc", 0.6165, 0.1019, 0.9067], ["O", 0.8787, 0.9388, 0.481], ["O", 0.2297, 0.5573, 0.6573], ["Ga", 0.4025, 0.6217, 0.9121], ["O", 0.9954, 0.032, 0.8869], ["O", 0.6778, 0.3261, 0.6987], ["Sc", 0.3859, 0.2491, 0.6341], ["O", 0.9349, 0.3987, 0.4755], ["O", 0.6505, 0.4735, 0.935], ["Sc", 0.075, 0.8948, 0.859], ["Sc", 0.9359, 0.4608, 0.6093], ["Sc", 0.9926, 0.8658, 0.6795], ["O", 0.1285, 0.8536, 0.9169], ["O", 0.43, 0.9253, 0.4895], ["O", 0.5625, 0.52, 0.506], ["O", 0.5575, 0.2026, 0.9553], ["O", 0.0477, 0.6719, 0.9656], ["O", 0.1562, 0.7859, 0.8167], ["Sc", 0.5563, 0.8961, 0.5311], ["O", 0.3612, 0.977, 0.6921], ["Sc", 0.6511, 0.6157, 0.5473], ["O", 0.1562, 0.283, 0.5188], ["Sc", 0.4232, 0.9784, 0.6345], ["Ga", 0.092, 0.9224, 0.5968], ["O", 0.8276, 0.2172, 0.5078], ["Sc", 0.2004, 0.1796, 0.5672], ["O", 0.2024, 0.6856, 0.5903], ["Sc", 0.5413, 0.3496, 0.9185], ["O", 0.4142, 0.3652, 0.9701], ["Sc", 0.8197, 0.9592, 0.8895], ["O", 0.0699, 0.6255, 0.869], ["O", 0.1572, 0.8621, 0.6473], ["O", 0.985, 0.6887, 0.6874], ["Sc", 0.7776, 0.0497, 0.5153], ["Sc", 0.8347, 0.7928, 0.5765], ["O", 0.3916, 0.3386, 0.7981], ["Ga", 0.5491, 0.7561, 0.8089], ["O", 0.086, 0.6043, 0.4901], ["O", 0.4681, 0.9619, 0.9061], ["O", 0.3719, 0.6878, 0.6955], ["O", 0.1934, 0.9989, 0.5649], ["O", 0.5045, 0.7142, 0.946], ["O", 0.6868, 0.2691, 0.892], ["O", 0.623, 0.4403, 0.5837], ["O", 0.3837, 0.2677, 0.574], ["O", 0.8975, 0.1561, 0.7961], ["O", 0.5899, 0.9104, 0.6413], ["O", 0.2139, 0.0364, 0.9536], ["Sc", 0.1161, 0.6093, 0.802], ["O", 0.1237, 0.0244, 0.4812], ["O", 0.4634, 0.3801, 0.6608], ["Sc", 0.6436, 0.5575, 0.8766], ["O", 0.3063, 0.8757, 0.7698], ["O", 0.6287, 0.2444, 0.789], ["O", 0.2248, 0.3306, 0.6272], ["O", 0.9142, 0.829, 0.8652], ["O", 0.024, 0.0198, 0.6378], ["O", 0.5053, 0.7929, 0.749], ["O", 0.4862, 0.1787, 0.8659], ["O", 0.278, 0.5743, 0.942], ["O", 0.9221, 0.6348, 0.5961], ["O", 0.3265, 0.1269, 0.5155], ["Sc", 0.4568, 0.9622, 0.7451], ["Ga", 0.4863, 0.2203, 0.8088], ["Sc", 0.9877, 0.3063, 0.5277], ["O", 0.9431, 0.643, 0.7992], ["Sc", 0.1481, 0.6762, 0.9196], ["Sc", 0.2564, 0.962, 0.5088], ["O", 0.6093, 0.4901, 0.8196], ["O", 0.91, 0.2546, 0.868], ["O", 0.5765, 0.7159, 0.8675], ["O", 0.0005, 0.178, 0.9576], ["Sc", 0.6407, 0.4008, 0.7616], ["O", 0.8544, 0.8431, 0.6401], ["Sc", 0.2233, 0.3693, 0.7787], ["O", 0.7986, 0.5008, 0.6523], ["O", 0.8617, 0.2958, 0.6333], ["O", 0.351, 0.8565, 0.9808], ["Sc", 0.7304, 0.92, 0.6883]]}, "structure_after_r2scan": {"lattice_angstrom": [[11.771, 0.0, 0.0], [0.0, 11.771, 0.0], [0.0, 0.0, 32.408]], "sites_fractional": [["Al", 0.9966, 0.9868, 0.4547], ["In", 0.2594, 0.2636, 0.4688], ["Al", 0.01, 0.5092, 0.4559], ["In", 0.2065, 0.7075, 0.459], ["Al", 0.5089, 0.9981, 0.453], ["In", 0.8023, 0.2907, 0.4466], ["Al", 0.4818, 0.4751, 0.4608], ["In", 0.7858, 0.7815, 0.46], ["As", 0.128, 0.3755, 0.412], ["As", 0.3871, 0.1346, 0.4139], ["As", 0.11, 0.859, 0.409], ["As", 0.3839, 0.6227, 0.4162], ["As", 0.6172, 0.3741, 0.4127], ["As", 0.9018, 0.1278, 0.4065], ["As", 0.6212, 0.8655, 0.4103], ["As", 0.8881, 0.6326, 0.4113], ["Al", 0.0118, 0.2577, 0.3633], ["In", 0.2519, 0.0009, 0.3674], ["Al", 0.998, 0.7467, 0.3617], ["In", 0.2549, 0.5014, 0.3649], ["Al", 0.5013, 0.2488, 0.3647], ["In", 0.752, 0.0025, 0.3647], ["Al", 0.498, 0.7462, 0.3655], ["In", 0.7491, 0.5043, 0.3653], ["As", 0.1142, 0.125, 0.3178], ["As", 0.3858, 0.375, 0.3178], ["As", 0.1142, 0.625, 0.3178], ["As", 0.3858, 0.875, 0.3178], ["As", 0.6142, 0.125, 0.3178], ["As", 0.8858, 0.375, 0.3178], ["As", 0.6142, 0.625, 0.3178], ["As", 0.8858, 0.875, 0.3178], ["Al", 0.0, 0.0, 0.2724], ["In", 0.25, 0.25, 0.2724], ["Al", 0.0, 0.5, 0.2724], ["In", 0.25, 0.75, 0.2724], ["Al", 0.5, 0.0, 0.2724], ["In", 0.75, 0.25, 0.2724], ["Al", 0.5, 0.5, 0.2724], ["In", 0.75, 0.75, 0.2724], ["As", 0.1142, 0.375, 0.227], ["As", 0.3858, 0.125, 0.227], ["As", 0.1142, 0.875, 0.227], ["As", 0.3858, 0.625, 0.227], ["As", 0.6142, 0.375, 0.227], ["As", 0.8858, 0.125, 0.227], ["As", 0.6142, 0.875, 0.227], ["As", 0.8858, 0.625, 0.227], ["Al", 0.0, 0.25, 0.1816], ["In", 0.25, 0.0, 0.1816], ["Al", 0.0, 0.75, 0.1816], ["In", 0.25, 0.5, 0.1816], ["Al", 0.5, 0.25, 0.1816], ["In", 0.75, 0.0, 0.1816], ["Al", 0.5, 0.75, 0.1816], ["In", 0.75, 0.5, 0.1816], ["As", 0.1142, 0.125, 0.1362], ["As", 0.3858, 0.375, 0.1362], ["As", 0.1142, 0.625, 0.1362], ["As", 0.3858, 0.875, 0.1362], ["As", 0.6142, 0.125, 0.1362], ["As", 0.8858, 0.375, 0.1362], ["As", 0.6142, 0.625, 0.1362], ["As", 0.8858, 0.875, 0.1362], ["Al", 0.9953, 0.0032, 0.0911], ["In", 0.2402, 0.2587, 0.09], ["Al", 0.9949, 0.5073, 0.0861], ["In", 0.2483, 0.7478, 0.0901], ["Al", 0.5046, 0.0005, 0.0896], ["In", 0.7474, 0.2506, 0.0905], ["Al", 0.5019, 0.5012, 0.0904], ["In", 0.7423, 0.7522, 0.0875], ["As", 0.1119, 0.3809, 0.0377], ["As", 0.3895, 0.1352, 0.0479], ["As", 0.1016, 0.8707, 0.0468], ["As", 0.3877, 0.6234, 0.0443], ["As", 0.6095, 0.3737, 0.0446], ["As", 0.8771, 0.1213, 0.0453], ["As", 0.6079, 0.8788, 0.037], ["As", 0.8686, 0.629, 0.0377], ["Al", 0.9653, 0.265, 0.999], ["In", 0.2612, 0.9899, 0.0135], ["Al", 0.9756, 0.774, 0.9936], ["In", 0.284, 0.4774, 0.9954], ["Al", 0.4828, 0.2623, 0.9979], ["In", 0.7648, 0.9858, 0.9904], ["Al", 0.4588, 0.7691, 0.9955], ["In", 0.743, 0.4793, 0.9916], ["Ga", 0.4472, 0.1558, 0.5422], ["O", 0.1823, 0.6666, 0.7459], ["Sc", 0.4197, 0.5058, 0.8148], ["Sc", 0.0439, 0.019, 0.9462], ["O", 0.0616, 0.0049, 0.8045], ["Ga", 0.9187, 0.6797, 0.8555], ["Sc", 0.6433, 0.0423, 0.6052], ["O", 0.0891, 0.9539, 0.7234], ["Sc", 0.053, 0.655, 0.5584], ["Sc", 0.8201, 0.6713, 0.6553], ["O", 0.7746, 0.0926, 0.9368], ["Sc", 0.0854, 0.5664, 0.7076], ["Sc", 0.8398, 0.3699, 0.6901], ["O", 0.8566, 0.3966, 0.5592], ["Ga", 0.5568, 0.8307, 0.9077], ["O", 0.4618, 0.8863, 0.8243], ["O", 0.5391, 0.5873, 0.6659], ["O", 0.7163, 0.0638, 0.8568], ["O", 0.3445, 0.5234, 0.5742], ["O", 0.0121, 0.191, 0.5745], ["Sc", 0.2531, 0.7319, 0.6493], ["O", 0.0978, 0.2667, 0.8042], ["O", 0.2426, 0.5079, 0.8131], ["O", 0.415, 0.0917, 0.7878], ["Sc", 0.3406, 0.7007, 0.5609], ["O", 0.7405, 0.082, 0.6556], ["Ga", 0.3355, 0.73, 0.7491], ["O", 0.4883, 0.0215, 0.5704], ["Sc", 0.0125, 0.1509, 0.838], ["Ga", 0.1448, 0.9036, 0.7731], ["O", 0.5623, 0.2557, 0.5327], ["O", 0.7587, 0.1437, 0.5761], ["O", 0.5129, 0.7353, 0.5507], ["O", 0.6905, 0.6917, 0.6031], ["Sc", 0.6233, 0.1627, 0.6895], ["O", 0.6865, 0.8998, 0.9244], ["O", 0.9167, 0.2561, 0.7263], ["O", 0.4818, 0.5142, 0.747], ["O", 0.2528, 0.7799, 0.5157], ["O", 0.7106, 0.9304, 0.5596], ["Sc", 0.1835, 0.0365, 0.6756], ["Ga", 0.3116, 0.8077, 0.8337], ["Sc", 0.5571, 0.7418, 0.6363], ["Sc", 0.6117, 0.4483, 0.6466], ["O", 0.9202, 0.9015, 0.9707], ["O", 0.683, 0.7507, 0.6866], ["Sc", 0.3779, 0.5074, 0.6941], ["O", 0.8691, 0.9678, 0.7154], ["Sc", 0.965, 0.0899, 0.7421], ["Sc", 0.841, 0.2471, 0.9232], ["O", 0.4581, 0.5045, 0.8836], ["Sc", 0.7808, 0.5744, 0.7956], ["Sc", 0.7527, 0.2254, 0.8315], ["Sc", 0.2915, 0.9129, 0.9229], ["O", 0.0548, 0.4703, 0.7624], ["Sc", 0.4065, 0.0292, 0.8473], ["O", 0.0761, 0.4863, 0.5789], ["O", 0.2577, 0.9555, 0.86], ["O", 0.3858, 0.7977, 0.6166], ["O", 0.3144, 0.7449, 0.8885], ["Sc", 0.5982, 0.6534, 0.7286], ["O", 0.1199, 0.179, 0.6992], ["O", 0.7966, 0.3902, 0.7948], ["O", 0.992, 0.828, 0.5655], ["O", 0.5995, 0.0206, 0.7208], ["O", 0.2412, 0.3988, 0.7168], ["O", 0.7245, 0.5322, 0.7367], ["Sc", 0.8969, 0.1452, 0.6179], ["Ga", 0.1352, 0.3264, 0.6807], ["Sc", 0.9504, 0.3357, 0.7795], ["O", 0.3895, 0.6824, 0.8048], ["Sc", 0.4578, 0.4079, 0.5459], ["Sc", 0.7171, 0.301, 0.5545], ["O", 0.8584, 0.349, 0.9751], ["O", 0.0143, 0.432, 0.6738], ["O", 0.7552, 0.718, 0.5203], ["O", 0.6196, 0.0251, 0.4899], ["O", 0.2805, 0.102, 0.6283], ["Ga", 0.214, 0.484, 0.6062], ["O", 0.6702, 0.7047, 0.785], ["O", 0.793, 0.5927, 0.8617], ["O", 0.385, 0.3859, 0.4866], ["O", 0.5151, 0.1405, 0.6417], ["Sc", 0.6096, 0.1074, 0.9062], ["O", 0.8708, 0.9399, 0.4808], ["O", 0.2189, 0.5592, 0.6582], ["Ga", 0.3957, 0.625, 0.913], ["O", 0.9897, 0.0337, 0.887], ["O", 0.6661, 0.3296, 0.6979], ["Sc", 0.3716, 0.2513, 0.6341], ["O", 0.9255, 0.4, 0.475], ["O", 0.647, 0.4776, 0.9345], ["Sc", 0.07, 0.8969, 0.8597], ["Sc", 0.9242, 0.4601, 0.61], ["Sc", 0.9796, 0.87, 0.6795], ["O", 0.1245, 0.856, 0.9175], ["O", 0.423, 0.9267, 0.4892], ["O", 0.5509, 0.5209, 0.5059], ["O", 0.5522, 0.2072, 0.9548], ["O", 0.0351, 0.6724, 0.9634], ["O", 0.1511, 0.7891, 0.8165], ["Sc", 0.5479, 0.8966, 0.5313], ["O", 0.3504, 0.9797, 0.692], ["Sc", 0.6391, 0.617, 0.5472], ["O", 0.1439, 0.2822, 0.5186], ["Sc", 0.4122, 0.9806, 0.6347], ["Ga", 0.0813, 0.9229, 0.5968], ["O", 0.815, 0.2181, 0.5063], ["Sc", 0.1862, 0.1771, 0.5665], ["O", 0.1906, 0.6888, 0.5913], ["Sc", 0.5362, 0.3553, 0.9192], ["O", 0.4109, 0.3693, 0.9702], ["Sc", 0.8145, 0.9619, 0.8897], ["O", 0.0627, 0.63, 0.8684], ["O", 0.1457, 0.8648, 0.6477], ["O", 0.9727, 0.6923, 0.6875], ["Sc", 0.7692, 0.0495, 0.5156], ["Sc", 0.823, 0.7941, 0.5766], ["O", 0.3832, 0.3425, 0.7987], ["Ga", 0.5422, 0.7605, 0.8083], ["O", 0.0779, 0.6049, 0.4907], ["O", 0.4668, 0.9636, 0.905], ["O", 0.3631, 0.6878, 0.6957], ["O", 0.1836, 0.9974, 0.5647], ["O", 0.4995, 0.7166, 0.9457], ["O", 0.6797, 0.2718, 0.8911], ["O", 0.6101, 0.4409, 0.5825], ["O", 0.3701, 0.269, 0.574], ["O", 0.8905, 0.1581, 0.7954], ["O", 0.5795, 0.9128, 0.6406], ["O", 0.211, 0.0393, 0.9536], ["Sc", 0.1085, 0.613, 0.8026], ["O", 0.1147, 0.0265, 0.4814], ["O", 0.4515, 0.3818, 0.66], ["Sc", 0.6361, 0.5629, 0.8766], ["O", 0.2967, 0.8784, 0.7679], ["O", 0.6191, 0.2473, 0.7886], ["O", 0.2106, 0.3314, 0.6288], ["O", 0.9087, 0.8323, 0.8647], ["O", 0.012, 0.0207, 0.6371], ["O", 0.4972, 0.7954, 0.7479], ["O", 0.4801, 0.1804, 0.8652], ["O", 0.2716, 0.5776, 0.9427], ["O", 0.9101, 0.6356, 0.5961], ["O", 0.3138, 0.1275, 0.5152], ["Sc", 0.4465, 0.9642, 0.7456], ["Ga", 0.477, 0.2235, 0.8088], ["Sc", 0.9755, 0.3054, 0.5272], ["O", 0.9351, 0.6467, 0.7988], ["Sc", 0.1412, 0.6777, 0.9196], ["Sc", 0.2477, 0.962, 0.5084], ["O", 0.6013, 0.4964, 0.8192], ["O", 0.9016, 0.2563, 0.8666], ["O", 0.572, 0.7228, 0.8665], ["O", 0.994, 0.181, 0.956], ["Sc", 0.6309, 0.4043, 0.7619], ["O", 0.8424, 0.845, 0.64], ["Sc", 0.2146, 0.372, 0.7795], ["O", 0.7862, 0.5023, 0.6513], ["O", 0.8622, 0.297, 0.6366], ["O", 0.3488, 0.8593, 0.9807], ["Sc", 0.7185, 0.9237, 0.688]]}, "definitions": "The barrier for holes is the channel's valence edge less the insulator's, and that for electrons is the insulator's conduction edge less the channel's. By our own rule, the glass's valence edge passes over one filled level for every 20 anions, which in oxides usually puts it 0.2 to 0.7 eV under the highest, and with nitrogen can put it further. Its conduction edge passes over up to as many empty levels that are spread over fewer than ten atoms.", "run_times": ["r²SCAN and HSE06 on the channel's crystal in our DFT code (8 atoms): 322 s on 16 vCPUs (Intel Xeon).", "melt, quench and vibrations of the glass with PET-MAD, 6 runs (110 atoms): 1,062 to 2,281 s each on 4 vCPUs (AMD EPYC, Intel Xeon).", "r²SCAN relaxation of the glass in our DFT code, 6 runs (110 atoms): 134 to 514 s each on 16 vCPUs (AMD EPYC, Intel Xeon).", "levels of the glass in our DFT code, once with HSE06 and twice with dielectric-dependent PBE0, 6 runs (110 atoms): 284 to 524 s each on 16 vCPUs (AMD EPYC, Intel Xeon).", "melt and quench of the insulator on the channel with PET-MAD, 10 runs (250 atoms): 617 to 1,292 s each on 16 vCPUs (AMD EPYC, Intel Xeon).", "r²SCAN relaxation of the stack in our DFT code, 10 runs (250 atoms): 325 to 581 s each on 16 vCPUs (AMD EPYC, Intel Xeon)."]}